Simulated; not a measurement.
{"formula": "Cr3Ni", "space_group": "Cmmm", "property": "relaxed structure and formation energy", "method": {"name": "r²SCAN", "program": "dft", "known_error": "On magnetic metals in our tests, it missed measured formation enthalpies by 0.08 eV per atom and volumes by 2% on average. Its competing phases and elements may have used any of our builds. Put on one zero, their energies agreed within 0.13 meV per atom in nine of ten, but about one magnetic run in fifty ended in another state."}, "notes": ["A learned potential took the relaxation's first steps, and DFT finished it. No distortion of lower symmetry was looked for, except any that an order of spins or orbitals brings, so the crystal may be unstable against one.", "The hull is built from a list of measured and predicted phases of these elements, in the same method. Most of those were relaxed by a learned potential and then loosely by DFT, which in a few left the potential's cell as it was.", "In our tests the cohesive energies of 22 transition metals missed by 0.4 eV per atom on average, and a compound carries its elements' errors in proportion.", "The states at the Fermi level are averaged over about 0.1 eV.", "A label such as Cr1 counts that element's sites, in the structure's order.", "The formation energy is relative to antiferromagnetic bcc Cr and ferromagnetic fcc Ni.", "r²SCAN puts the magnetic metals Cr, Fe and Co too low in energy beside many of their compounds, so one that has been made can seem unstable, most of all where that element is among its competing phases. In our tests, the formation energies of CoSb, Co₂P, Zr₂Co, HfCo₂, FeGe, FeSi and Cr₃Si lay about 0.1 to 0.2 eV per atom above measured ones, but those of Pt's alloys with Cr or Fe (CrPt₃, FePt, FePt₃ and Fe₃Pt) lay about as far below.", "r²SCAN can give a metal moments that are too large, or that the real one lacks, and can choose the wrong order."], "structure": {"cell": {"a": 3.031, "b": 4.019, "c": 8.089}, "sites": [["Cr", "2a", 0, 0, 0], ["Cr", "4l", 0, 0.5, 0.2593], ["Ni", "2d", 0, 0, 0.5]], "relaxed_in": "r²SCAN", "before_relaxation": {"source": "a calculated one from the Alexandria database", "space_group": "Cmmm", "cell": {"a": 2.92, "b": 3.893, "c": 7.996}, "sites": [["Cr", "2a", 0, 0, 0], ["Cr", "4l", 0, 0.5, 0.2526], ["Ni", "2d", 0, 0, 0.5]]}}, "values": {"formation_energy_eV_per_atom": 0.068, "energy_above_hull_meV_per_atom": 68, "cohesive_energy_eV_per_atom": 3.71, "band_gap_eV": 0.0, "states_at_fermi_level_per_eV_per_atom": 0.68, "unenhanced_sommerfeld_coefficient_mJ_per_K2_per_mol_of_atoms": 1.61, "density_g_per_cm3": 7.24, "volume_Å3_per_atom": 12.32, "magnetic_order": "antiferromagnetic", "kind_of_order_is_decided_in_this_method": true, "net_moment_μB_per_formula_unit": 0.0, "dimensions_of_bonding": 3, "is_polar": false, "nearest_neighbours_Å": {"Cr–Ni": 2.47, "Cr–Cr": 2.52}, "neighbours": {"Cr1": "14 Cr (8 at 2.52 to 2.59 and 6 at 2.90 to 3.03 Å)", "Cr2": "4 Ni (2 at 2.47 and 2 at 2.80 Å) and 10 Cr (6 at 2.52 to 2.59 and 4 at 2.90 to 3.03 Å)", "Ni": "8 Cr (4 at 2.47 and 4 at 2.80 Å) and 4 Ni at 2.52 Å"}, "lowest_mixture_of_other_formulas": [{"formula": "Cr", "share_of_atoms": 0.75}, {"formula": "Ni", "share_of_atoms": 0.25}], "energy_above_that_mixture_meV_per_atom": 68}, "notes_on_the_results": {"notes": ["Another structure of this formula, one from the Materials Project in space group Fm-3m, lies 36 meV per atom above the crystal."]}, "run_times": {"relaxation_and_ground_state": ["The learned potential PET-OMat, first guess at the structure, which DFT may not use (4 atoms): 11 s on 4 vCPUs (Intel Xeon).", "r²SCAN single point, 26 runs: from 5 s (4 atoms, 800 k-points, light settings) to 2.6 min (8 atoms, 384 k-points, spin-polarised, light settings) on 4 vCPUs, summing to 12 min.", "r²SCAN single point, 2 runs (8 atoms, spin-polarised): 9 s (864 k-points) and 15 s (384 k-points, light settings) on 16 vCPUs (AMD EPYC).", "r²SCAN relaxation, 8 runs: from 23 s (4 atoms, 1,024 k-points, 7 steps) to 83 s (4 atoms, 800 k-points, spin-polarised, 8 steps) on 4 vCPUs, summing to 5.4 min.", "r²SCAN single point, 4 runs (spin-polarised, light settings): from 22 s (4 atoms, 576 k-points) to 6.5 min (8 atoms, 392 k-points) on 4 vCPUs, summing to 16 min.", "r²SCAN single point with band energies (8 atoms, 864 k-points, bands at 350 k-points, spin-polarised): 13 s on 16 vCPUs (AMD EPYC).", "Together these used 2.3 vCPU-hours."]}}